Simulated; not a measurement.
{"formula": "Ge3Sb2O9", "space_group": "P6_3/m", "property": "core-level binding energy in X-ray photoemission", "of": {"line": "Ge 3d5/2"}, "method": {"name": "HSE06 without the valence electrons' spin–orbit coupling, with a core electron taken out of one atom in a supercell of 84 atoms, and the valence electrons relaxed (ΔSCF)", "program": "dft", "known_error": "In our tests without moments, this calculation in HSE06 put 15 measured lines of elements past Ti too low by 0.4 to 2.8 eV, so only differences between one element's crystals should be set against measurements."}, "notes": ["The hole leaves the supercell charged. The DFT code adds 0.54 eV for its periodic images, with the electrons' permittivity of 3.4 to 3.6 that it gives in r²SCAN.", "Counted from the valence band's top, an energy tells as much of that top as of the atom's charge, and a spectrum that is counted from the Fermi level would lie higher.", "The energies are the calculation's own, with no measured line to set their scale. In the supercell, the DFT code's search for a lower state of the electrons was off. Satellites, vibrations and surfaces are left out.", "The remaining notes are on the crystal's structure and ground state.", "The gap in r²SCAN+rVV10 is typically 20 to 30% too narrow, by our tests."], "structure": {"cell": {"a": 7.061, "c": 9.54}, "sites": [["Ge", "6h", 0.0815, 0.29, 0.25], ["Sb", "4f", "1/3", "2/3", 0.5184], ["O", "6h", 0.2649, 0.1917, 0.25], ["O", "12i", 0.0976, 0.433, 0.0985]], "relaxed_in": "r²SCAN+rVV10", "starting_structure": "a measured one from the Crystallography Open Database"}, "values": {"binding_energy_from_the_valence_band_top_eV": 29.61, "counted_from": "the valence band's top"}, "ground_state": {"method": "r²SCAN+rVV10", "program": "dft", "energy_above_hull_meV_per_atom": 54, "magnetic_order": "none"}, "notes_on_the_results": {"notes": ["The same calculation in plain r²SCAN gives 30.94 eV. Part of that difference is the core's own, and alike in all of the element's crystals."]}, "run_times": {"this_property": ["HSE06 single point (28 atoms, 24 k-points): 46 s on 16 vCPUs (AMD EPYC).", "r²SCAN DFPT permittivity and Born charges with their ground state (28 atoms, 48 k-points, further k-points of its own for the field's response): 24 s on 16 vCPUs (AMD EPYC).", "pydefect, image-charge correction: 1 s on 4 vCPUs (AMD EPYC).", "HSE06 ΔSCF core-level binding energy from a ground state and a spin-polarised core-hole run (84 atoms, 2×2×2 k-mesh): 51 min on 32 vCPUs (Intel Xeon).", "r²SCAN+rVV10 single point (28 atoms, 24 k-points): 15 s on 4 vCPUs (AMD EPYC).", "r²SCAN single point (28 atoms, 24 k-points): 13 s on 4 vCPUs (AMD EPYC).", "r²SCAN ΔSCF core-level binding energy from a ground state and a spin-polarised core-hole run (84 atoms, 2×2×2 k-mesh): 2.8 min on 16 vCPUs (AMD EPYC).", "Together these used 28 vCPU-hours."]}}